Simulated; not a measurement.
{"material": "amorphous Ag₁₈Ge₁₇Sb₁₇Se₄₈", "family": "selector and phase-change alloys", "design": {"base": "Se", "second": "Ag", "second_percent": 18, "third": "Sb", "third_percent": 17, "fourth": "Ge", "fourth_percent": 17}, "nominal_atomic_percent": {"Ag": 18.0, "Ge": 17.0, "Sb": 17.0, "Se": 48.0}, "method": "One cell of this glass, which learned potentials quenched from the melt and DFT then relaxed. One cell's values scatter about the glass's. The melts were cooled under a load, which was chosen to bring six trial glasses near their measured densities. So fast a quench leaves more disorder than a real glass has, and the composition may really crystallise or unmix. VASP then calculated the cells in r²SCAN+rVV10 at one k-point, without spin. A cell counts as relaxed if no force is over 0.15 eV/Å. A learned potential proposes how the ions follow a strain or a field, and directions in which it slides are pinned. That can leave one cell's modulus a fifth too high. The moduli are Voigt's averages, an upper bound. Neighbours are counted within 0.4 Å of the sum of their covalent radii but not across four-membered rings, and their means are over the atoms. The mean bond length averages each kind of bond's median. The formation energy is from the elements' crystals and molecules, whose runs had their own cutoff and k-meshes, with no correction. The electrons' responses are plain r²SCAN's. The spectrum is of independent electrons on a finer mesh, with the empty bands raised by HSE06's shift. Tauc's line is fitted where α is 100,000 to 400,000 per cm. The index is at 1550 nm, from that spectrum alone. The index leaves out the defects' absorption, below the Tauc gap or under 0.25 eV in r²SCAN. A nearly gapless cell's index can be a fifth from the others'.", "check_against_measurements": {"summary": "Against measurements on chalcogenide films and glasses, this method's mean error, and its root-mean-square error in a change, were: density 3% low and 4% (32 cases, and 1 with no value); Young's modulus 14% low and 20% (32 cases); index 7% high and 11% (18 cases); dielectric constant κ 4% high and 24% (8 cases, and 2 with no value); Tauc gap 22% low and 29% (27 cases). Over amorphous materials of all sorts, they were 1% high and 2% for 50 bond lengths, and 1% high and 13% for 53 coordination numbers. Between like materials the Tauc gap did no better than predicting no change. There were too few cases to judge dielectric constant κ. No formation energy or thermal conductivity was compared.", "properties": {"density": {"bar": "met", "least_change_taken_as_resolved": "10%"}, "Young's modulus": {"bar": "missed, with an error in a change of 20%, against a bar of 13% and 44% for predicting no change", "least_change_taken_as_resolved": "22%"}, "refractive index": {"bar": "missed, with an error in a change of 11%, against a bar of 3.5% and 22% for predicting no change", "least_change_taken_as_resolved": "13%"}, "mean bond length": {"bar": "missed, with an error in a change of 2.7% among films, against a bar of 2% and 22% for predicting no change", "least_change_taken_as_resolved": "4%"}, "mean coordination number": {"bar": "missed, with an error in a change of 13% (15% among films), against a bar of 10% and 69% for predicting no change", "least_change_taken_as_resolved": "17%"}}, "failed": {"Tauc gap, between like materials": "an error in a change of 29%, against a bar of 9% and 24% for predicting no change"}}, "atoms_in_the_cell": {"Ag": 17, "Ge": 17, "Sb": 17, "Se": 47}, "density_g_per_cm3": 5.595, "youngs_modulus_gpa": 27.08, "mean_coordination": 3.429, "mean_bond_length_angstrom": 2.608, "formation_energy_ev_per_atom": -0.13, "static_dielectric_constant": 17.304, "refractive_index": 3.437, "tauc_gap_ev": 0.966, "bulk_modulus_gpa": 23.668, "shear_modulus_gpa": 10.341, "electronic_dielectric_constant": 10.786, "hse06_gap_between_levels_at_gamma_ev": 1.269, "failures": [], "structure_from_the_learned_potential": {"cubic_cell_side_angstrom": 13.659, "positions_angstrom": {"Ag": [[7.651, 9.273, 9.443], [12.406, 3.737, 0.596], [4.501, 3.973, 12.96], [6.398, 13.213, 7.724], [1.466, 12.765, 1.549], [6.318, 5.814, 3.135], [7.663, 0.638, 5.176], [8.369, 7.418, 6.359], [8.611, 0.433, 2.231], [9.973, 3.584, 8.027], [3.467, 13.292, 8.846], [7.031, 0.199, 11.476], [10.088, 7.505, 1.482], [2.789, 7.993, 12.222], [7.441, 2.338, 7.368], [10.98, 10.851, 4.138], [11.437, 4.559, 10.667]], "Ge": [[12.996, 1.071, 10.124], [10.642, 3.726, 5.566], [7.478, 11.357, 6.306], [3.123, 9.571, 8.831], [2.022, 6.724, 6.628], [1.119, 10.813, 6.606], [3.66, 0.319, 12.519], [13.389, 0.107, 5.151], [11.548, 1.617, 4.547], [8.168, 3.339, 0.491], [10.501, 12.605, 10.853], [13.181, 7.433, 13.432], [5.327, 7.847, 1.997], [9.485, 4.546, 3.509], [11.884, 8.855, 10.698], [5.031, 13.279, 0.739], [9.793, 0.926, 12.346]], "Sb": [[7.623, 7.116, 12.723], [5.336, 4.436, 5.26], [2.913, 2.837, 1.28], [0.456, 3.195, 7.668], [1.238, 10.119, 4.026], [1.706, 6.498, 2.555], [12.939, 7.18, 7.046], [3.573, 11.92, 4.135], [10.067, 10.775, 6.909], [11.549, 11.055, 0.405], [1.571, 4.032, 11.386], [7.831, 3.984, 10.921], [5.565, 4.914, 9.323], [4.403, 10.264, 11.144], [5.161, 1.552, 5.596], [1.093, 3.172, 3.623], [5.471, 9.829, 4.027]], "Se": [[12.798, 1.908, 2.413], [9.805, 8.57, 8.233], [0.699, 9.519, 8.596], [0.679, 5.318, 13.571], [0.134, 5.164, 9.489], [2.857, 7.777, 4.635], [6.389, 11.477, 10.003], [3.019, 8.289, 1.217], [11.178, 7.004, 12.276], [2.914, 4.502, 6.345], [13.021, 7.744, 2.148], [6.47, 9.096, 0.259], [10.106, 10.417, 11.855], [9.548, 12.691, 8.667], [12.788, 4.872, 5.511], [7.251, 12.855, 0.289], [4.84, 1.732, 8.179], [0.433, 9.222, 12.213], [8.682, 6.758, 3.852], [4.874, 1.915, 11.368], [8.479, 1.801, 9.722], [11.947, 2.31, 11.883], [3.756, 7.431, 8.103], [1.581, 1.08, 13.511], [13.308, 12.193, 3.311], [7.71, 2.954, 3.065], [13.266, 12.534, 7.145], [7.409, 11.527, 3.843], [11.915, 1.739, 8.068], [2.666, 12.244, 11.203], [1.579, 1.542, 9.551], [6.285, 9.207, 6.412], [9.355, 5.584, 9.582], [6.45, 5.203, 0.481], [9.829, 9.995, 1.938], [4.78, 1.402, 2.315], [3.482, 5.718, 11.276], [3.754, 11.415, 1.489], [12.377, 8.647, 5.094], [10.001, 13.484, 4.496], [1.837, 1.198, 5.179], [12.891, 12.45, 10.666], [10.136, 4.848, 1.159], [6.146, 7.33, 10.505], [7.124, 5.055, 7.074], [10.845, 13.525, 0.707], [3.44, 11.352, 7.151]]}}, "structure_relaxed_by_dft": {"cubic_cell_side_angstrom": 13.797, "positions_angstrom": {"Ag": [[7.569, 9.274, 9.455], [12.32, 3.719, 0.735], [4.42, 4.137, 13.012], [6.121, 12.737, 8.224], [1.469, 12.96, 1.696], [6.194, 5.694, 3.184], [8.259, 1.808, 5.231], [9.063, 7.485, 6.232], [8.737, 0.439, 2.342], [9.211, 3.789, 7.205], [3.36, 13.463, 8.932], [7.181, 0.922, 12.212], [10.685, 8.405, 3.835], [2.743, 7.978, 12.484], [7.815, 1.293, 7.843], [10.058, 11.678, 3.365], [11.617, 4.562, 10.771]], "Ge": [[13.096, 1.13, 10.094], [10.817, 3.777, 5.272], [7.507, 11.459, 6.479], [3.19, 9.601, 8.868], [2.028, 6.695, 6.723], [1.195, 10.948, 6.679], [3.682, 0.25, 12.649], [13.731, 0.079, 5.108], [11.913, 1.641, 4.536], [8.226, 3.384, 0.25], [10.605, 12.799, 11.011], [13.182, 7.344, 13.52], [5.338, 7.855, 2.066], [9.731, 4.592, 3.156], [12.067, 9.002, 10.766], [5.076, 13.425, 0.76], [10.092, 1.037, 12.531]], "Sb": [[7.586, 7.156, 12.826], [5.277, 4.307, 5.366], [2.956, 2.875, 1.198], [0.251, 3.177, 7.647], [1.317, 10.241, 4.072], [1.663, 6.518, 2.55], [13.02, 7.233, 7.141], [3.746, 11.976, 4.251], [10.189, 11.077, 7.081], [11.726, 11.067, 0.482], [1.541, 4.036, 11.451], [8.24, 4.333, 10.844], [5.697, 4.783, 9.444], [4.248, 10.213, 11.335], [5.607, 1.426, 5.818], [1.17, 3.11, 3.59], [5.699, 9.918, 4.031]], "Se": [[13.032, 1.84, 2.322], [9.797, 8.804, 8.313], [0.768, 9.592, 8.633], [0.515, 5.229, 13.677], [0.137, 5.136, 9.454], [2.774, 7.715, 4.658], [6.374, 11.333, 10.501], [3.022, 8.352, 1.296], [11.268, 7.058, 12.183], [2.911, 4.407, 6.505], [13.104, 7.692, 2.119], [6.38, 9.109, 0.275], [10.319, 10.586, 12.028], [9.373, 12.752, 8.932], [12.863, 5.102, 5.488], [7.325, 13.029, 0.36], [5.122, 1.565, 8.377], [0.365, 9.174, 12.39], [8.666, 6.624, 3.844], [4.8, 1.96, 11.544], [8.627, 1.889, 10.214], [12.267, 2.36, 11.996], [3.88, 7.51, 8.021], [1.627, 1.038, 13.679], [13.437, 12.201, 3.37], [7.895, 3.022, 2.845], [13.562, 12.753, 7.171], [7.362, 11.912, 3.99], [11.803, 1.884, 8.208], [2.653, 12.345, 11.284], [1.554, 1.596, 9.447], [6.699, 9.104, 6.264], [9.786, 5.473, 9.172], [6.436, 5.227, 0.405], [9.942, 9.733, 1.718], [4.848, 1.478, 2.277], [3.355, 5.803, 11.303], [3.766, 11.597, 1.597], [12.604, 9.031, 5.412], [10.167, 0.056, 4.792], [2.118, 1.035, 4.908], [12.958, 12.629, 10.604], [10.107, 5.001, 0.785], [6.17, 7.3, 10.576], [6.907, 5.281, 7.152], [10.915, 13.546, 0.763], [3.586, 11.45, 7.265]]}}, "run_times": ["melt and quench on the learned potential PET-MAD-S 1.6 (with VASP's single points, to correct its pressure), 6 runs (98 to 102 atoms): 5,440 to 5,749 s each on 4 vCPUs (AMD EPYC).", "r²SCAN+rVV10 relaxation in VASP, 6 runs (98 to 102 atoms): 821 to 2,668 s each on 16 vCPUs (AMD EPYC, Intel Xeon).", "r²SCAN response to a field in VASP, 4 runs (98 to 102 atoms): 3,662 to 9,622 s each on 16 vCPUs (AMD EPYC, Intel Xeon).", "r²SCAN+rVV10 force constants in VASP, 4 runs (98 to 102 atoms): 363 to 1,640 s each on 16 vCPUs (AMD EPYC, Intel Xeon).", "r²SCAN+rVV10 elastic constants in VASP, 6 runs (98 to 102 atoms): 675 to 1,195 s each on 16 vCPUs (AMD EPYC, Intel Xeon).", "HSE06 levels in VASP, 4 runs (98 to 102 atoms): 154 to 371 s each on 16 vCPUs (AMD EPYC, Intel Xeon).", "r²SCAN optical spectrum in VASP, 4 runs (98 to 102 atoms): 366 to 922 s each on 16 vCPUs (AMD EPYC, Intel Xeon)."]}